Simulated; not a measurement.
{"formula": "CaAg(SeO4)2", "space_group": "C2/m", "property": "Bader charges", "method": {"name": "r²SCAN, with Bader's analysis of the density", "program": "our DFT code", "known_error": "In our tests on over 100 crystals, our DFT code's and VASP's mean charges of an element differed by 0.01 e in the median, and by about 0.3 e at most, in perchlorates, where our DFT code's match a calculation with all the electrons."}, "notes": ["Sites are numbered by element in the order of the structure's list, and are given only where an element's atoms differ by 0.05 e or more.", "A Bader charge is not an oxidation state: in a salt it's usually smaller, and in an alloy it also counts how the atoms share the space.", "Our own script averages the atoms' charges, and gives any maximum of the density on a bond between two like atoms of a non-metal or metalloid to those atoms.", "The remaining notes are on the crystal's structure and ground state.", "r²SCAN can choose the wrong magnetic order, or give one to a crystal that really has none."], "caution": "The crystal's structure or ground state is in some doubt; see the notes after the results.", "structure": {"cell": {"a": 8.411, "b": 5.752, "c": 7.362, "beta": 94.75}, "sites": [["Ag", "2a", 0, 0, 0], ["Ca", "2c", 0, 0, 0.5], ["Se", "4i", 0.3591, 0, 0.2421], ["O", "4i", 0.25, 0, 0.0441], ["O", "4i", 0.2587, 0, 0.4216], ["O", "8j", 0.0273, 0.2648, 0.7505]], "relaxed_in": "r²SCAN", "starting_structure": "a calculated one, made by putting other elements into a structure from the Materials Project or the Crystallography Open Database and relaxing it with the learned potential PET-OMat"}, "values": {"mean_charges_e": {"Ag": 1.17, "Ca": 1.69, "Se": 2.98, "O": -1.1}, "charges_of_unlike_sites_e": {"O1": -1.01, "O2": -1.14, "O3": -1.13}, "mean_basin_volumes_Å3": {"Ag": 15.5, "Ca": 12.3, "Se": 8.5, "O": 16.3}}, "ground_state": {"method": "r²SCAN", "program": "our DFT code", "energy_above_hull_meV_per_atom": 34, "magnetic_order": "antiferromagnetic"}, "notes_on_the_results": {"notes": ["The remaining notes are on the crystal's structure and ground state.", "Without a U, the gap in r²SCAN of a compound with moments on an open d shell can be several times too narrow."]}, "run_times": {"this_property": ["Our DFT code, r²SCAN single point with Bader charges (24 atoms, 128 k-points, spin-polarised): 44 s on 16 vCPUs (AMD EPYC)."]}}